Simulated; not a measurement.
{"formula": "BiTa2O6F", "space_group": "Imma", "property": "refractive index and optical absorption", "method": {"name": "r²SCAN with spin–orbit coupling, by independent particles, with the shift that would give HSE06's gap without the coupling, and without excitons, local fields or phonons", "program": "dft", "known_error": "In our tests it missed 15 measured gaps of compounds of Tl, Pb or Bi by 0.4 eV on average, mostly too low, and eight refractive indices were 4% too high."}, "notes": ["Each transition is smeared by 0.1 eV, which limits how well an onset is placed.", "The onsets share the error of HSE06's gap. In our tests on 25 oxides of early transition metals to which it gave 2 to 4 eV, HSE06 missed the measured gap, mostly an edge of absorption, by 0.4 eV on average, and was usually too wide.", "The remaining notes are on the crystal's structure and ground state.", "With spin–orbit coupling a gap in r²SCAN is usually too narrow, so it needn't be nearer the real one than the gap without."], "structure": {"cell": {"a": 7.305, "b": 7.511, "c": 10.423}, "sites": [["Bi", "4a", 0, 0, 0], ["Ta", "4b", 0, 0, 0.5], ["Ta", "4c", 0.25, 0.25, 0.25], ["O", "4e", 0, 0.25, 0.1774], ["O", "4e", 0, 0.25, 0.5526], ["O", "16j", 0.2025, 0.0641, 0.3793], ["F", "4e", 0, 0.25, 0.8848]], "relaxed_in": "r²SCAN", "starting_structure": "a calculated one from the Materials Project"}, "values": {"refractive_index_at_long_wavelengths": 2.18, "electronic_permittivity": 4.77, "refractive_index_at_589_nm": 2.27, "refractive_index_at_589_nm_by_polarisation": {"along a": 2.3, "along b": 2.27, "along c": 2.23}, "birefringence_at_long_wavelengths": 0.058, "birefringence_at_589_nm": 0.07, "abbe_number": 19, "onset_of_direct_absorption_at_1_per_μm_eV": 3.69, "onset_above_band_gap_eV": 0.39, "onset_of_direct_absorption_at_10_per_μm_eV": 4.5, "direct_absorption_at_589_nm_per_μm": 0, "efficiency_of_an_ideal_solar_cell_0.5_μm_thick_by_direct_absorption_percent": 0.7}, "ground_state": {"method": "r²SCAN", "program": "dft", "energy_above_hull_meV_per_atom": 75, "magnetic_order": "none"}, "notes_on_the_results": {"notes": ["Every transition is moved up by 0.96 eV, which without the coupling would make the least direct gap 3.81 eV, as in HSE06. The coupling narrows r²SCAN's least direct gap by 0.48 eV, to 2.37 eV, which the shift makes 3.33 eV. It narrows r²SCAN's band gap by 0.48 eV, and the same change turns the 3.78 eV in HSE06 into 3.30 eV.", "Direct absorption that is under 1 per μm, but can still matter in a thick piece, begins at the least direct gap of 3.33 eV.", "Some polarisation reaches 1 per μm at 3.67 eV, and at 3.77 eV all of them do, a spread of 0.10 eV. By axis, it is first reached at 3.67 eV along a, 3.73 eV along b and 3.77 eV along c.", "Up to 10 eV, the mean ε₂, smoothed, has peaks of 5.1 at 4.8 eV and 9.5 at 6.0 eV.", "Without the coupling, by the same functional and shift, absorption would reach 1 per μm at 4.41 eV, which is 0.63 eV above its band gap of 3.78 eV; the spread between polarisations would be 0.13 eV; the index at 589 nm would be 2.22; the Abbe number would be 23.0; a film's efficiency would be 0.0%.", "The remaining notes are on the crystal's structure and ground state.", "Without spin–orbit coupling, a wide gap in r²SCAN of an oxide of Bi is typically within about 10% of the measured edge of absorption."]}, "run_times": {"this_property": ["r²SCAN single point (20 atoms, 45 k-points): 7 s on 4 vCPUs (AMD EPYC 9R45).", "HSE06 single point with band energies (20 atoms, 45 k-points, bands at 6 k-points): 42 s on 16 vCPUs (AMD EPYC).", "r²SCAN+SOC single point with band energies (20 atoms, 45 k-points, with a search for the band edges over many further k-points): 21 s on 16 vCPUs (AMD EPYC).", "r²SCAN+SOC single point with independent-particle optics (20 atoms, 4×4×4 k-mesh, 12×12×12 k-mesh for the optics, 162 empty bands): 25 min on 32 vCPUs (AMD EPYC).", "r²SCAN single point with independent-particle optics (20 atoms, 4×4×4 k-mesh, 12×12×12 k-mesh for the optics, 81 empty bands): 2.6 min on 16 vCPUs (AMD EPYC).", "r²SCAN single point with independent-particle optics (20 atoms, 4×4×4 k-mesh, 81 empty bands): 7.2 min on 4 vCPUs (AMD EPYC).", "Together these used 15 vCPU-hours."]}}